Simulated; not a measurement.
{"material": "amorphous Ti₅₆Zr₃₂Al₁₂", "nominal_atomic_percent": {"Al": 12.0, "Ti": 56.0, "Zr": 32.0}, "how_its_cells_were_made": "The learned potential PET-MAD-S 1.6 cooled 6 melts of about 100 atoms (starting temperature 1900 to 2200 K) at 24 to 190 K/ps, with its pressure corrected to DFT's, to 45% of their starting temperature, and then to 300 K in a few ps. VASP, in r²SCAN at one k-point, without spin, then relaxed each glass's atoms and volume at 0 K. So fast a quench leaves more disorder than a real glass has, and the composition may really crystallise or unmix.", "cell": "Number 6 of 6. One cell's values scatter about the glass's.", "atoms_in_the_cell": {"Al": 12, "Ti": 56, "Zr": 32}, "structure": {"method": "A learned potential's quench, relaxed in r²SCAN by VASP.", "cubic_cell_side_angstrom": 12.406, "positions_angstrom": {"Al": [[12.07, 10.72, 8.73], [9.11, 12.33, 11.99], [7.84, 6.97, 3.6], [1.12, 7.15, 5.9], [9.4, 8.83, 2.76], [11.55, 2.8, 5.26], [5.2, 3.94, 10.77], [0.85, 4.01, 11.54], [4.07, 9.14, 11.76], [8.42, 8.2, 7.97], [7.29, 3.94, 6.9], [8.41, 4.39, 1.93]], "Ti": [[10.78, 3.26, 2.62], [8.46, 1.45, 1.81], [4.49, 10.63, 9.25], [10.5, 6.19, 2.72], [2.54, 0.93, 2.63], [0.71, 6.01, 1.5], [6.46, 1.54, 11.86], [2.69, 9.17, 4.64], [4.47, 11.28, 6.47], [2.94, 1.61, 7.16], [4.8, 3.8, 7.92], [1.18, 9.45, 0.52], [8.85, 2.65, 12.02], [1.11, 12.2, 0.78], [0.99, 10.66, 3.07], [10.1, 10.11, 6.93], [8.25, 6.88, 0.84], [10.68, 10.71, 4.41], [3.82, 6.51, 6.89], [3.69, 3.36, 2.73], [4.05, 7.32, 9.51], [10.57, 0.8, 9.62], [1.46, 6.77, 8.62], [11.21, 7.89, 0.9], [1.73, 2.47, 4.59], [2.14, 11.75, 8.14], [1.85, 9.8, 10.17], [7.73, 4.84, 11.53], [9.27, 7.02, 10.6], [2.75, 9.07, 7.61], [8.82, 12.26, 7.23], [6.72, 12.23, 4.83], [11.96, 11.37, 11.27], [3.27, 11.86, 11.45], [0.11, 5.08, 4.07], [4.81, 10.77, 3.7], [5.5, 8.77, 7.41], [11.34, 7.93, 8.12], [2.23, 12.05, 5.14], [5.74, 5.92, 2.25], [10.69, 5.06, 0.14], [7.47, 2.92, 9.43], [3.44, 10.84, 1.55], [6.98, 10.7, 7.96], [7.51, 0.23, 9.75], [6.35, 8.8, 1.7], [4.41, 1.45, 4.94], [12.18, 0.72, 3.4], [11.8, 5.81, 9.89], [7.78, 11.19, 2.43], [2.78, 4.58, 9.6], [9.28, 5.52, 8.07], [5.64, 6.74, 12.03], [0.25, 8.02, 3.3], [5.98, 3.46, 1.13], [1.06, 3.19, 1.87]], "Zr": [[0.4, 2.97, 8.18], [6.9, 6.56, 6.18], [11.56, 5.26, 6.82], [10.2, 7.64, 5.43], [3.4, 7.94, 1.94], [10.95, 11.06, 1.6], [11.91, 0.31, 6.59], [4.96, 4.43, 5.1], [6.55, 5.94, 9.11], [1.84, 6.96, 11.4], [1.17, 1.17, 10.26], [3.29, 2.19, 0.01], [11.49, 1.71, 0.18], [9.63, 2.48, 7.32], [10.41, 3.64, 10.07], [7.73, 9.63, 5.15], [7.05, 2.65, 4.06], [9.49, 0.89, 4.46], [2.21, 4.45, 6.45], [9.21, 4.62, 4.84], [4.51, 1.26, 9.58], [8.8, 9.48, 0.05], [2.71, 5.97, 3.72], [5.46, 0.72, 2.14], [9.36, 10.42, 9.76], [6.27, 1.3, 7.15], [3.43, 5.08, 0.41], [6.74, 8.72, 10.33], [5.15, 8.0, 4.51], [0.37, 9.83, 6.08], [6.21, 11.19, 12.09], [11.71, 8.59, 10.77]]}}, "density": {"method": "The volume that VASP's r²SCAN gave after the learned potential's quench.", "known_error": "Against 31 measured amorphous metals it was 3% high on average, and its root-mean-square error in a change was 9%.", "g_per_cm3": 5.15}, "resistivity": {"method": "Calculated by the Kubo–Greenwood formula, in r²SCAN without spin, by our plane-wave PAW DFT code, at 500 eV on a shifted 3×3×3 mesh. The formula's delta function is broadened to a half-width of 0.1 eV at 1/e of its height. The conductivity is averaged over the axes. The structure is VASP's relaxed one, with no thermal motion, so the temperature enters only by the Fermi function. Spin–orbit coupling, localisation beyond the cell, and a real sample's impurities, voids and surfaces are left out.", "known_error": "It narrowly missed our bar on 93 measured amorphous metals with under 40% of Mn, Fe and Co. It was about 10% low on average, and the root-mean-square error of the logarithm was 26% (32% among films), against 53% for one constant. By a split made afterwards, the 71 that are based on transition metals give 21% against 28%, with 83% of clearly different pairs in the right order, where our bar is 85%. All ten that measure over 300 µΩ cm came out at 0.4 to 0.7 of that. Only one of the 93 held nitrogen, and none was a boride or phosphide of an early transition metal.", "at_300_k_microohm_cm": 172.0, "at_other_broadenings_microohm_cm": {"0.05 eV": 169.0, "0.2 eV": 169.0, "0.4 eV": 162.0}, "notes_on_the_results": {"cautions": ["Among the checked alloys that were calculated at 100 to 200 µΩ cm, one constant did as well as this method (22%), so a small difference from another such alloy may not be real."]}}, "density_of_states": {"method": "Our sums over the same levels, in r²SCAN without spin, by our plane-wave PAW DFT code, each broadened by exp(−x²/s²) with s = 0.15 eV, and counting both spins.", "known_error": "It wasn't checked against measurements. A measured Sommerfeld coefficient is larger than the bare one, by the electrons' coupling to vibrations and spins.", "at_the_fermi_level_per_ev_and_atom": 1.2}, "run_times": ["r²SCAN ground state and Kubo–Greenwood sums in our DFT code (100 atoms): 290 s on 16 vCPUs (AMD EPYC)."]}